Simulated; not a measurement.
{"formula": "Y2InBi", "space_group": "Cmcm", "property": "orbital make-up of the electronic states", "method": {"name": "r²SCAN+rVV10, with Löwdin's projections of the states", "program": "our DFT code", "known_error": "In our tests on 61 crystals, our DFT code and VASP agreed within 0.05 eV on a centre and 1 point on a share nine times in ten, but another choice of orbitals often changes a share by 10 to 60% of itself, and typically moves a centre by 0.1 eV, or by 0.3 for an early metal's d and 0.7 for a metal's p."}, "notes": ["Our DFT code projects the states on free atoms' orbitals, made orthogonal by Löwdin's method, and our own script averages over energy, so counts and shares are approximate.", "A shell's centre is the mean energy of the middle 80% of its filled states, over all its element's atoms, and its marks are the means around their 10% and 90% points. Its count includes its share of the bonds, so a formally empty shell has one too.", "Energies are from the Fermi level, and states are counted down to −17 eV. A shell may have gaps between its marks, so its centre is a mean and needn't be a level. Weight in a distant band can pull a mark far out, and the centre too.", "Densities of states are of both spins, and are converged to about 5%, except beside narrow peaks and in dips. Those at the Fermi level are averaged over about 0.1 eV, so beside a steep edge they take in its tail.", "The rest of the states lies in shells that aren't named, such as most elements' outer s, or in no orbital, as between the atoms. Most metals' empty p shells aren't projected on, so their neighbours' counts and shares take in part of that weight.", "The d shell of Y is wide enough to take in part of the neighbours' states, so its weight in the filled states and at the Fermi level can be too high.", "These states are calculated without spin–orbit coupling, which would split Bi 6p and In 5p."], "structure": {"cell": {"a": 4.522, "b": 23.912, "c": 4.397}, "sites": [["Y", "4c", 0, 0.0612, 0.25], ["Y", "4c", 0, 0.3198, 0.25], ["In", "4c", 0, 0.4592, 0.25], ["Bi", "4c", 0, 0.1886, 0.25]], "relaxed_in": "r²SCAN+rVV10", "starting_structure": "a calculated one from the Alexandria database"}, "values": {"filled_shells": {"Y 4d": {"electrons_per_atom": 1.9, "centre_eV": -2.02, "lower_mark_eV": null, "upper_mark_eV": -0.5}, "In 5s": {"electrons_per_atom": 1.1, "centre_eV": -5.67, "lower_mark_eV": -7.5, "upper_mark_eV": -2.8}, "In 5p": {"electrons_per_atom": 2.5, "centre_eV": -1.86, "lower_mark_eV": -5.2, "upper_mark_eV": -0.6}, "Bi 6s": {"electrons_per_atom": 1.6, "centre_eV": -10.95, "lower_mark_eV": -11.3, "upper_mark_eV": -10.4}, "Bi 6p": {"electrons_per_atom": 3.9, "centre_eV": -2.41, "lower_mark_eV": -3.7, "upper_mark_eV": -1.3}}, "states_at_the_fermi_level_per_eV_per_atom": 0.48, "mean_states_per_eV_per_atom_in_ranges_from_the_fermi_level": {"−1.5 to 0 eV": 0.6, "−0.3 to 0 eV": 0.28, "0 to 0.3 eV": 0.59, "0 to 1.5 eV": 0.53}, "shares_at_the_fermi_level_percent": {"Y 4d": 78, "In 5p": 14, "Bi 6p": 3, "In 5s": 1, "the rest": 4}, "states_at_the_fermi_level_per_eV_per_atom_of_its_element": {"Y 4d": 0.75, "In 5s": 0.015, "In 5p": 0.27, "Bi 6s": 0.001, "Bi 6p": 0.063}}, "ground_state": {"method": "r²SCAN+rVV10", "program": "our DFT code", "energy_above_hull_meV_per_atom": 23, "magnetic_order": "none"}, "notes_on_the_results": {"notes": ["Part of Y 4d lies far down, among the s bands, which pull its lower mark down to −6.6 eV, so that isn't given as a value.", "Within 1.5 eV of the Fermi level the density of states, per eV and atom and averaged over about 0.1 eV, is highest (1.03) at −1.05 eV. It stays above half of that from −2.63 to −0.58 eV, which reaches beyond those 1.5 eV. Within 1.5 eV of the Fermi level it is lowest (0.22) at −0.25 eV."]}, "run_times": {"this_property": ["Our DFT code, r²SCAN+rVV10 single point with density of states (8 atoms, 8×8×8 k-mesh, 15×15×15 k-mesh for the density of states): 47 s on 16 vCPUs (AMD EPYC)."]}}